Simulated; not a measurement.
{"formula": "HgThF6", "space_group": "Fm-3m", "property": "refractive index and optical absorption", "method": {"name": "r²SCAN with spin–orbit coupling, by independent particles, with the shift that would give HSE06's gap without the coupling, and without excitons, local fields or phonons", "program": "dft", "known_error": "In our tests it missed 15 measured gaps of compounds of Tl, Pb or Bi by 0.4 eV on average, mostly too low, and eight refractive indices were 4% too high."}, "notes": ["Each transition is smeared by 0.1 eV, which limits how well an onset is placed.", "The onsets rest on HSE06's gap, which is too narrow in such halides, and leave out excitons, which lower a real edge and so take back part of that error. In our tests on five, that gap lay from 1.5 eV under the measured edge of absorption to 0.3 above it.", "The remaining notes are on the crystal's structure and ground state.", "The gap of a halide in r²SCAN is typically 25 to 35% too narrow, by our tests.", "With spin–orbit coupling a gap in r²SCAN is usually too narrow, so it needn't be nearer the real one than the gap without."], "values": {"refractive_index_at_long_wavelengths": 1.43, "electronic_permittivity": 2.05, "refractive_index_at_589_nm": 1.44, "abbe_number": 56, "onset_of_direct_absorption_at_1_per_μm_eV": 6.04, "onset_above_band_gap_eV": 0.63, "onset_of_direct_absorption_at_10_per_μm_eV": 6.08, "direct_absorption_at_589_nm_per_μm": 0, "efficiency_of_an_ideal_solar_cell_0.5_μm_thick_by_direct_absorption_percent": 0.0}, "structure": {"cell": {"a": 9.059}, "sites": [["Hg", "4a", 0, 0, 0], ["Th", "4b", 0.5, 0.5, 0.5], ["F", "24e", 0.2535, 0, 0]], "relaxed_in": "r²SCAN", "starting_structure": "a calculated one from the Alexandria database"}, "ground_state": {"method": "r²SCAN", "program": "dft", "energy_above_hull_meV_per_atom": 131, "magnetic_order": "none"}, "notes_on_the_results": {"notes": ["Every transition is moved up by 1.42 eV, which without the coupling would make the least direct gap 6.21 eV, as in HSE06. The coupling narrows r²SCAN's least direct gap by 0.17 eV, to 4.61 eV, which the shift makes 6.04 eV. It narrows r²SCAN's band gap by 0.29 eV, and the same change turns the 5.69 eV in HSE06 into 5.41 eV.", "Up to 13 eV, the mean ε₂, smoothed by 0.1 eV, has 5 peaks, of which the lowest in energy and the most prominent are 0.52 at 6.2 eV, 1.4 at 8.5 eV, 1.4 at 10.0 eV and 3.4 at 11.7 eV.", "Without the coupling, by the same functional and shift, absorption would reach 1 per μm at 6.21 eV, which is 0.52 eV above its band gap of 5.69 eV; the index at 589 nm would be 1.44; the Abbe number would be 58.0; a film's efficiency would be 0.0%."]}, "run_times": {"this_property": ["r²SCAN single point (8 atoms, 4×4×4 k-mesh): 12 s on 4 vCPUs (Intel Xeon).", "HSE06 single point with band energies (8 atoms, 3×3×3 k-mesh, bands at 5 k-points): 9 s on 16 vCPUs (Intel Xeon).", "r²SCAN+SOC single point with band energies (8 atoms, 4×4×4 k-mesh, with a search for the band edges over many further k-points): 7 s on 16 vCPUs (Intel Xeon).", "r²SCAN+SOC single point with independent-particle optics (8 atoms, 5×5×5 k-mesh, 30×30×30 k-mesh for the optics, 168 bands): 10 min on 16 vCPUs (Intel Xeon).", "r²SCAN single point with independent-particle optics (8 atoms, 5×5×5 k-mesh, 30×30×30 k-mesh for the optics, 84 bands): 29 s on 16 vCPUs (Intel Xeon).", "r²SCAN single point with independent-particle optics (8 atoms, 5×5×5 k-mesh, 84 bands, k·p interpolation between the k-points): 34 s on 4 vCPUs (Intel Xeon).", "Together these used 3.0 vCPU-hours."]}}